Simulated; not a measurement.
{"formula": "Fr3CaMn2F9", "space_group": "P-3m1", "property": "refractive index and optical absorption", "method": {"name": "r²SCAN+U by independent particles, moved to HSE06's gap, without excitons, local fields, phonons or spin–orbit coupling", "program": "dft", "known_error": "We have no test on magnets, and in our tests on 54 other crystals with direct gaps over 1.2 eV, it missed the refractive index measured below the gap by 3% on average."}, "notes": ["In a magnet one shift for all transitions is crude, and those within an ion's own shell, which colour many such crystals, are missing.", "The onsets share the error of HSE06's gap. We have no test on such salts of divalent manganese, and in our tests on ten ionic halides without moments, to which it gave 4 to 6 eV, HSE06 was 1.1 to 2.6 eV narrower than the measured band gap.", "The remaining notes are on the crystal's structure and ground state.", "Nearly all the compounds of Fr from which the hull is built are copies of like elements' compounds, so a missing competing phase is likelier than usual.", "In our tests on five chlorides and bromides, the gap in r²SCAN with a U was up to 1.5 eV too narrow. We have tested no fluoride, whose gap may be several eV too narrow.", "r²SCAN+U can choose the wrong magnetic order, or give one to a crystal that really has none."], "caution": "The crystal's structure or ground state is in some doubt; see the notes after the results.", "values": {"refractive_index_at_long_wavelengths": 1.6, "electronic_permittivity": 2.56, "refractive_index_at_589_nm": 1.61, "birefringence_at_long_wavelengths": 0.0, "birefringence_at_589_nm": 0.0, "abbe_number": 76, "onset_of_direct_absorption_at_1_per_μm_eV": 6.91, "onset_above_band_gap_eV": 0.97, "onset_of_direct_absorption_at_10_per_μm_eV": 7.74, "direct_absorption_at_589_nm_per_μm": 0, "efficiency_of_an_ideal_solar_cell_0.5_μm_thick_by_direct_absorption_percent": 0.0}, "structure": {"cell": {"a": 6.276, "c": 7.687}, "sites": [["Fr", "1a", 0, 0, 0], ["Fr", "2d", "1/3", "2/3", 0.3305], ["Ca", "1b", 0, 0, 0.5], ["Mn", "2d", "1/3", "2/3", 0.8375], ["F", "3e", 0.5, 0, 0], ["F", "6i", 0.1721, 0.8279, 0.6732]], "relaxed_in": "r²SCAN+U (U = 1.7 eV on Mn)", "starting_structure": "a guess, made by putting other elements into another crystal's structure, with its cell estimated from like compounds, by learned potentials and a fit to DFT's volumes"}, "ground_state": {"method": "r²SCAN+U", "program": "dft", "energy_above_hull_meV_per_atom": 9, "magnetic_order": "antiferromagnetic"}, "notes_on_the_results": {"notes": ["Every transition is moved up by 0.95 eV, which makes the least direct gap 5.95 eV, as in HSE06. That is also its band gap, to within 0.02 eV.", "The transition across r²SCAN+U's least direct gap, at Γ, is weak: its Kane energy 2|p|²/m is 0.01 eV, as a mean over polarisations (0.02 across c and 0.00 along c). That is summed over the 2 transitions within about 0.03 eV of the lowest. The first transition at that point whose mean Kane energy is 1 eV or more lies 1.99 eV higher.", "Direct absorption that is under 1 per μm, but can still matter in a thick piece, begins at the least direct gap of 5.95 eV.", "The polarisations' onsets lie close together: their spread, from where one reaches 1 per μm to where all do, is 0.04 eV.", "Up to 13 eV, the mean ε₂, smoothed by 0.1 eV, has peaks of 0.59 at 7.8 eV, 1.5 at 9.6 eV, 3.7 at 11.1 eV and 3.4 at 12.0 eV.", "The remaining notes are on the crystal's structure and ground state.", "In rougher runs, whose k-points may differ, another magnetic order lies only 2.7 meV per Mn above the one that is given, and has a gap in r²SCAN+U that is about 0.3 eV narrower."]}, "run_times": {"this_property": ["HSE06 single point with band energies (15 atoms, 18 k-points, bands at 2 k-points, spin-polarised): 33 s on 32 vCPUs (Intel Xeon).", "r²SCAN+U single point with independent-particle optics, 2 runs (15 atoms, 144 k-points, spin-polarised): 2.6 min (1 k-point for the optics, 47 empty bands) and 49 min (68 empty bands, k·p interpolation between the k-points) on 4 vCPUs (Intel Xeon).", "Together these used 3.7 vCPU-hours."]}}